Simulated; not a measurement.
{"formula": "SnGeTe2", "space_group": "R3m", "property": "point defect", "of": {"defect": "In on Sn's site"}, "method": {"name": "DD-RSH-CAM supercell at one k-point, with the atoms held where r²SCAN+rVV10 left them after a search in PBEsol, and corrected for its size", "program": "VASP 6.6.1, with our DFT code for the band gap and the permittivities, and pydefect 0.10.1 for the correction", "known_error": "Seventeen donors' levels were 0.19 eV from measured ones on average, but the six deeper than 0.1 eV were 0.4 off and the worst 1.7."}, "notes": ["Charges from +1 to −1 were calculated, in a supercell of 48 atoms whose images lie 12.0 Å apart. There, at one mean-value k-point, away from Γ, VASP relaxed six defect structures with PBEsol, and then, with r²SCAN+rVV10, the best at each charge that the defect held. A relaxation stops, often at its first step in the second functional, once it is predicted to gain under 4 meV more in the first or 8 meV in the second, and that gain is counted. One that runs out of steps may have up to 50 meV left. The size correction (after Kumagai and Oba) uses a static permittivity of 23 to 30 by axis.", "Only the nearest neighbours are listed, so longer bonds may be left out.", "A shallow level's depth isn't the hybrid's own, since the model takes its mass and permittivity from the study in r²SCAN.", "The remaining notes are on the crystal's structure and ground state.", "With spin–orbit coupling a gap in r²SCAN+rVV10 is usually too narrow, so it needn't be nearer the real one than the gap without."], "caution": "The crystal's structure or ground state is in some doubt; see the notes after the results.", "values": {"host_band_gap_eV": 0.19, "stable_charges": [0, -1], "transition_levels": [{"charges": "0/-1", "above_valence_band_eV": 0.0, "below_conduction_band_eV": 0.19, "kind": "shallow acceptor"}]}, "structure": {"cell": {"a": 4.184, "c": 24.708}, "sites": [["Sn", "3a", 0, 0, 0], ["Ge", "3a", 0, 0, 0.1752], ["Te", "3a", 0, 0, 0.5974], ["Te", "3a", 0, 0, 0.7841]], "relaxed_in": "r²SCAN+rVV10", "starting_structure": "a calculated one from the Alexandria database"}, "ground_state": {"method": "r²SCAN+rVV10", "program": "our DFT code", "energy_above_hull_meV_per_atom": 63, "magnetic_order": "none"}, "notes_on_the_results": {"notes": ["VASP then ran DD-RSH-CAM on two of the defect's structures and on the perfect cell, with the atoms held. Those are the states that were stable in r²SCAN or might become so, and the hybrid hasn't tested any other charge. The valence-band top is the perfect cell's highest level, moved by r²SCAN's step from its k-point to the true top, and the gap of 0.2 eV is DD-RSH-CAM's by our DFT code. Spin–orbit coupling is left out, and may narrow that gap by up to a few tenths of an eV. DD-RSH-CAM's share of exact exchange falls from 100% at short range to 5% at long range, which is the inverse of the crystal's electronic permittivity, and is half way between at 0.4 Å.", "As the Fermi level rises through the gap, the defect's charge goes from 0 to −1. (0/−1) is shallow: no deeper state of its hole was found, and a hydrogen-like model with a calculated band mass of 0.4 free-electron masses binds it by under 0.01 eV. No positive state was found to be stable in the gap.", "Counting from the valence-band top, the study from r²SCAN+rVV10's energies, in HSE06's gap of 0.3 eV, has (0/−1) shallow, under 0.01 eV from the valence-band top by a hydrogen-like model.", "At a charge of −1, it has 6 Te at 3.13 to 3.65 Å, where Sn had 4 Te at 2.96 to 3.77 Å.", "The remaining notes are on the crystal's structure and ground state.", "Another structure of this formula, one from Alexandria in space group R-3m, lies 27 meV per atom below the crystal.", "In r²SCAN+rVV10, a gap as narrow as this crystal's is often half the real one, or less."]}, "run_times": {"this_property": ["Our DFT code, r²SCAN DFPT permittivity and Born charges with their ground state (4 atoms, 242 k-points, 1,024-point k-mesh for the density and further k-points of its own for the field's response): 1.8 min on 4 vCPUs (AMD EPYC).", "Our DFT code, RPA@r²SCAN dielectric matrix at one q-point with its ground state (4 atoms, 4 k-points, 1,121 empty bands, 150 eV screening cutoff): 8 s on 16 vCPUs (AMD EPYC).", "Our DFT code, DD-RSH-CAM single point (4 atoms, 196 k-points): 41 s on 16 vCPUs (AMD EPYC).", "Our DFT code, DD-RSH-CAM's screened stand-in single point with band energies (4 atoms, 196 k-points, bands at 7 k-points): 1.9 min on 16 vCPUs (AMD EPYC).", "Our DFT code, r²SCAN single point, 2 runs (4 atoms): 3 s (100 k-points) and 6 s (392 k-points) on 4 vCPUs (AMD EPYC).", "Our DFT code, r²SCAN single point with band energies, 6 runs (4 atoms): from 4 s (242 k-points, bands at 9 k-points) to 9 s (242 k-points, bands at 151 k-points) on 4 vCPUs (AMD EPYC), summing to 40 s.", "Our DFT code, HSE06 single point with band energies (4 atoms, 196 k-points, bands at 7 k-points): 1.7 min on 16 vCPUs (AMD EPYC).", "Our DFT code, r²SCAN DFPT Γ-point phonons, permittivity and Born charges with their ground state (4 atoms, 242 k-points, 1,024-point k-mesh for the density and further k-points of its own for the field's response): 35 s on 16 vCPUs (AMD EPYC).", "pydefect, finite-size charge corrections, 6 runs: 2 to 3 s each on 4 vCPUs, summing to 16 s.", "Its runs, timed or not, include those on the perfect crystal, and the semilocal search for the defect's structures."]}}